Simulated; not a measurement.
{"formula": "Sr2C3", "space_group": "Fdd2", "property": "lattice thermal conductivity", "of": {"temperature_K": 600}, "method": {"name": "the phonons' Boltzmann equation by relaxation times, with three-phonon and isotope scattering, and wave-like tunnelling between branches, on forces from r²SCAN", "program": "The DFT code and phono3py 4.13, with our own scripts for the force constants", "known_error": "In our tests near 300 K, some in PBEsol, crystals that were too anharmonic for this method or had imaginary modes came out at 0.3 to 4 times the measured value."}, "notes": ["An element's sites are numbered in the order in which the structure lists them.", "Wavevectors q are in the reciprocal axes of the conventional cell.", "The remaining notes are on the crystal's structure and ground state.", "The gap in r²SCAN is typically 20 to 30% too narrow, by our tests."], "caution": "Some of these results are doubtful; see the notes after them.", "values": {"conductivity_W_per_m_K": null}, "structure": {"cell": {"a": 10.447, "b": 17.592, "c": 4.109}, "sites": [["Sr", "16b", 0.1092, 0.1886, 0], ["C", "8a", 0, 0, 0.2448], ["C", "16b", 0.1037, 0.0438, 0.2431]], "relaxed_in": "r²SCAN", "starting_structure": "a guess, made by putting other elements into another crystal's structure, and relaxing or resizing it with learned potentials"}, "ground_state": {"method": "r²SCAN", "program": "dft", "energy_above_hull_meV_per_atom": 22, "magnetic_order": "none"}, "notes_on_the_results": {"notes": ["The conductivity isn't settled, since the fitted force constants give imaginary phonons, among them a long sound wave of 7i cm⁻¹ at q = (0, 0, 2/15) (in the Brillouin zone of Fdd2), moving the atoms mostly along b, with 83% of its kinetic energy on Sr and 17% on C (11% on C2), which may be the fit's error or a real instability.", "With the imaginary modes simply left out, phono3py gives 2.4 W/(m K) at 600 K, as a mean over directions, with principal values from 1.8 to 2.8. That is by relaxation times and tunnelling, and without four-phonon scattering. It may be far off, and counts as no value. In our test in DFT, five real crystals with modes of up to 110i cm⁻¹ came out at 0.3 to 1.9 times their measured conductivities.", "In its harmonic spectrum, by frozen waves, a mode at Γ or on the zone's boundary is too soft, beside the calculation's noise, to be sure of its frequency or that it's real.", "The remaining notes are on the crystal's structure and ground state.", "The crystal lies 22 meV per atom above another structure of this formula, one from our own calculations in space group C2/m."]}, "run_times": {"this_property": ["Drawing of randomly displaced supercells: 2 s on 4 vCPUs (AMD EPYC).", "r²SCAN single point, 76 runs: from 9 s (40 atoms, 12 k-points) to 30 s (50 atoms, 24 k-points) on 16 vCPUs (AMD EPYC), summing to 15 min.", "r²SCAN single point, 70 runs: from 11 s (30 atoms, 12 k-points) to 28 s (40 atoms, 8 k-points) on 4 vCPUs (AMD EPYC), summing to 22 min.", "r²SCAN DFPT permittivity and Born charges with their ground state (10 atoms, 80 k-points, further k-points of its own for the field's response): 11 s on 16 vCPUs (AMD EPYC).", "phono3py, harmonic phonons, after a fit of force constants to given forces (10 atoms, 900 q-points): 53 s on 16 vCPUs (AMD EPYC).", "phono3py, phonon Boltzmann transport by relaxation times with three-phonon scattering, after a fit of force constants to given forces (10 atoms, 900 q-points): 2.8 min on 16 vCPUs (AMD EPYC).", "Together these used 6.5 vCPU-hours."]}}